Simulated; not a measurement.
{"material": "amorphous Ta₀.₈Si₀.₂O₂.₄ on Si", "family": "amorphous insulators on silicon, germanium and other cubic channels", "design": {"channel": "Si", "host": "Ta", "guest": "Si", "share": 0.2, "nitrogen": 0}, "what": "one periodic stack of amorphous Ta₀.₈Si₀.₂O₂.₄ and Si(001), with two interfaces", "formula": "Ta28O100Si95", "method": "A stack is periodic, with two abrupt interfaces on Si(001), and has no native oxide, interlayer, hydrogen or fixed charge. The insulator has just enough extra anions to take the electrons of the faces' cut bonds. The insulator was melted and quenched between the faces by the learned potential PET-MAD, with every mass set to 25 u, under restraints that keep the channel whole, its back bonds free of anions, the anions apart and the film unpolarised. Then r²SCAN relaxed it for up to about eight steps at one k-point, with the channel's inner planes held, and lined up the two sides by the potentials at their atoms. The insulator's edges are medians over 6 cells of the glass alone, which PET-MAD quenched and r²SCAN relaxed. They are from PBE0 with 1/ε∞ of exact exchange, in one snapshot of PET-MAD's zero-point and 300 K vibrations. The channel's edges are HSE06's at r²SCAN's lattice, with the valence edge raised as spin–orbit coupling raises r²SCAN's. The code is our DFT code, but for the channel's lattice and spin–orbit shift and the glass's ε∞, which are VASP's.", "check_against_measurements": {"summary": "This method failed its check, against internal photoemission from one group on 12 channels and photoemission from seven groups on silicon. Between channels, a change in the insulator's conduction edge over the channel's valence edge was 0.68 eV off (root mean square), where 0.5 was allowed and predicting no change gives 0.70. A change of insulator was 0.69 eV off for electrons, against 0.64, and 0.87 for holes, against 0.92. Without silica, both were about twice as far off as predicting no change. Against internal photoemission, the conduction edges of insulators other than silica lay 0.5 eV too low on silicon, on average, and 0.5 eV too high on germanium. Barriers for holes were 0.7 eV too high on average, and Al₂O₃'s and HfO₂'s on silicon 0.9 to 2.3 eV too high. Nine of the alloy channels weren't compared, SiGe among them. The channel's gap, which the barrier for electrons subtracts, is unchecked, as are the density, the permittivity and the bonds.", "properties": {}}, "caveats": ["The potential feels no long-range field, and it sets where the ions near the interface end up, and so the interface's dipole. Melting eight pairs again in r²SCAN moved their mean barriers by up to 0.7 eV, and the standard errors leave that out.", "A stack has a gap if r²SCAN gives it over 0.3 eV at its one k-point. The others are averaged in, and the mean is unsound if they are the majority.", "By our own rule, a cell is partly crystallised if its cations' strongest Bragg peak is over half a perfect crystal's. Glassy ones have 0.15 to 0.4 of it, and some lie between.", "The hybrid's gaps of these glasses can miss those of real films by about 2 eV either way. Silica's is 9.9 eV against a measured 8.9 (Afanas'ev and Stesmans, 2000)."], "against_photoemission": "This very pair wasn't compared. In the check's Ta₂O₅ on Si, the barrier for holes is 0.53 eV above one group's measured value. This design may miss by another amount.", "this_stack": {"electron_barrier_ev": 0.956, "hole_barrier_ev": 3.981, "r2scan_gap_at_one_k_point_ev": 1.078}, "mean_of_all_stacks": {"electron_barrier_ev": 0.762, "hole_barrier_ev": 4.175, "percent_with_a_gap": 100.0}, "partly_crystallised": false, "strongest_bragg_peak_of_the_cations": 0.265, "mean_atom_of_the_channel_faces": {"bonds_to_insulator_anions": 2.062, "bonds_to_insulator_cations": 0.0, "bonds_along_the_face": 0.0, "share_with_under_four_bonds": 0.0}, "largest_force_left_ev_angstrom": 0.102, "quench_ps": 13.8, "structure_from_learned_potential": {"lattice_angstrom": [[10.88, 0.0, 0.0], [0.0, 10.88, 0.0], [0.0, 0.0, 33.372]], "sites_fractional": [["Si", 0.008, 0.0344, 0.405], ["Si", 0.2218, 0.23, 0.4071], ["Si", 0.967, 0.4898, 0.4081], ["Si", 0.2675, 0.7806, 0.4101], ["Si", 0.4718, 0.9895, 0.4072], ["Si", 0.7634, 0.2842, 0.4031], ["Si", 0.5154, 0.5344, 0.4059], ["Si", 0.7252, 0.7337, 0.406], ["Si", 0.1202, 0.3836, 0.3698], ["Si", 0.367, 0.1281, 0.3661], ["Si", 0.1187, 0.8799, 0.3693], ["Si", 0.3696, 0.6375, 0.3673], ["Si", 0.6173, 0.3868, 0.3653], ["Si", 0.8697, 0.1375, 0.3643], ["Si", 0.6203, 0.8825, 0.3682], ["Si", 0.8684, 0.6283, 0.3655], ["Si", 0.0038, 0.2564, 0.3256], ["Si", 0.2461, 0.9984, 0.326], ["Si", 0.0001, 0.7517, 0.3271], ["Si", 0.2496, 0.5025, 0.3278], ["Si", 0.4979, 0.251, 0.3266], ["Si", 0.7491, 0.0014, 0.3265], ["Si", 0.501, 0.7537, 0.326], ["Si", 0.7483, 0.5022, 0.3245], ["Si", 0.125, 0.125, 0.2853], ["Si", 0.375, 0.375, 0.2853], ["Si", 0.125, 0.625, 0.2853], ["Si", 0.375, 0.875, 0.2853], ["Si", 0.625, 0.125, 0.2853], ["Si", 0.875, 0.375, 0.2853], ["Si", 0.625, 0.625, 0.2853], ["Si", 0.875, 0.875, 0.2853], ["Si", 0.0, 0.0, 0.2445], ["Si", 0.25, 0.25, 0.2445], ["Si", 0.0, 0.5, 0.2445], ["Si", 0.25, 0.75, 0.2445], ["Si", 0.5, 0.0, 0.2445], ["Si", 0.75, 0.25, 0.2445], ["Si", 0.5, 0.5, 0.2445], ["Si", 0.75, 0.75, 0.2445], ["Si", 0.125, 0.375, 0.2038], ["Si", 0.375, 0.125, 0.2038], ["Si", 0.125, 0.875, 0.2038], ["Si", 0.375, 0.625, 0.2038], ["Si", 0.625, 0.375, 0.2038], ["Si", 0.875, 0.125, 0.2038], ["Si", 0.625, 0.875, 0.2038], ["Si", 0.875, 0.625, 0.2038], ["Si", 0.0, 0.25, 0.163], ["Si", 0.25, 0.0, 0.163], ["Si", 0.0, 0.75, 0.163], ["Si", 0.25, 0.5, 0.163], ["Si", 0.5, 0.25, 0.163], ["Si", 0.75, 0.0, 0.163], ["Si", 0.5, 0.75, 0.163], ["Si", 0.75, 0.5, 0.163], ["Si", 0.125, 0.125, 0.1223], ["Si", 0.375, 0.375, 0.1223], ["Si", 0.125, 0.625, 0.1223], ["Si", 0.375, 0.875, 0.1223], ["Si", 0.625, 0.125, 0.1223], ["Si", 0.875, 0.375, 0.1223], ["Si", 0.625, 0.625, 0.1223], ["Si", 0.875, 0.875, 0.1223], ["Si", 0.0012, 0.9971, 0.0797], ["Si", 0.2485, 0.2516, 0.0818], ["Si", 0.0001, 0.5027, 0.0825], ["Si", 0.2494, 0.7512, 0.0802], ["Si", 0.5006, 0.9985, 0.0826], ["Si", 0.7481, 0.2506, 0.0816], ["Si", 0.4984, 0.5049, 0.0791], ["Si", 0.7499, 0.7516, 0.0807], ["Si", 0.1204, 0.3746, 0.042], ["Si", 0.3762, 0.1267, 0.0432], ["Si", 0.1285, 0.8745, 0.037], ["Si", 0.3726, 0.6316, 0.0364], ["Si", 0.6266, 0.3788, 0.0399], ["Si", 0.8693, 0.1202, 0.041], ["Si", 0.6177, 0.8712, 0.0421], ["Si", 0.8839, 0.6317, 0.0405], ["Si", 0.9759, 0.2664, 0.0028], ["Si", 0.2776, 0.9876, 0.0006], ["Si", 0.0251, 0.7292, 0.9944], ["Si", 0.222, 0.5162, 0.0005], ["Si", 0.5172, 0.2305, 0.0026], ["Si", 0.7151, 0.0184, 0.0028], ["Si", 0.428, 0.7545, 0.979], ["Si", 0.7847, 0.4794, 0.0041], ["O", 0.0662, 0.8559, 0.8032], ["O", 0.6733, 0.111, 0.5062], ["O", 0.0476, 0.3576, 0.7379], ["O", 0.6865, 0.3266, 0.6292], ["Ta", 0.6115, 0.2723, 0.8439], ["O", 0.148, 0.7551, 0.6813], ["O", 0.0468, 0.2088, 0.6816], ["O", 0.8775, 0.371, 0.9886], ["O", 0.5202, 0.6596, 0.8817], ["O", 0.121, 0.6169, 0.9841], ["Ta", 0.912, 0.2242, 0.848], ["O", 0.8777, 0.641, 0.6115], ["O", 0.5724, 0.8753, 0.7203], ["O", 0.6914, 0.2286, 0.4411], ["Ta", 0.678, 0.9277, 0.6797], ["O", 0.6231, 0.6312, 0.419], ["Ta", 0.1168, 0.0023, 0.785], ["O", 0.5714, 0.8976, 0.6379], ["Ta", 0.6245, 0.6079, 0.9286], ["O", 0.1172, 0.1278, 0.4185], ["O", 0.6112, 0.1479, 0.8824], ["O", 0.6209, 0.1289, 0.9904], ["Si", 0.5914, 0.1692, 0.4711], ["O", 0.0178, 0.5304, 0.6899], ["O", 0.3959, 0.8619, 0.8586], ["Ta", 0.4901, 0.7845, 0.5976], ["O", 0.3245, 0.5118, 0.8857], ["Ta", 0.3763, 0.37, 0.922], ["O", 0.2338, 0.393, 0.8098], ["O", 0.0031, 0.5663, 0.4476], ["O", 0.7653, 0.3386, 0.8537], ["O", 0.2839, 0.9768, 0.7752], ["Ta", 0.7349, 0.024, 0.9036], ["O", 0.3758, 0.7431, 0.7438], ["O", 0.2138, 0.4872, 0.4772], ["O", 0.7733, 0.1219, 0.8218], ["O", 0.0224, 0.7976, 0.4919], ["O", 0.4478, 0.3291, 0.8632], ["O", 0.8582, 0.9192, 0.8847], ["O", 0.6999, 0.3232, 0.708], ["O", 0.3221, 0.9188, 0.6838], ["Ta", 0.3592, 0.388, 0.6694], ["O", 0.7793, 0.6343, 0.7996], ["O", 0.0605, 0.0011, 0.7327], ["O", 0.0511, 0.2436, 0.8801], ["Ta", 0.6634, 0.0224, 0.5554], ["O", 0.3866, 0.4633, 0.6189], ["O", 0.567, 0.8806, 0.5557], ["O", 0.4568, 0.0829, 0.7344], ["O", 0.5789, 0.2496, 0.7884], ["Si", 0.7512, 0.6568, 0.639], ["O", 0.3906, 0.8969, 0.9862], ["Ta", 0.9077, 0.7531, 0.7962], ["O", 0.3531, 0.9149, 0.601], ["O", 0.2073, 0.5705, 0.7442], ["O", 0.9433, 0.7651, 0.7383], ["O", 0.3725, 0.8841, 0.4208], ["Ta", 0.0304, 0.6382, 0.5827], ["O", 0.4947, 0.2694, 0.487], ["O", 0.4212, 0.5102, 0.7722], ["O", 0.1086, 0.9837, 0.6417], ["O", 0.3901, 0.5446, 0.6948], ["O", 0.1044, 0.7871, 0.5976], ["O", 0.7045, 0.0717, 0.7469], ["Ta", 0.0086, 0.8319, 0.8951], ["Ta", 0.1164, 0.6279, 0.4888], ["Ta", 0.5794, 0.209, 0.7318], ["Si", 0.7145, 0.0174, 0.7918], ["O", 0.7636, 0.7767, 0.668], ["O", 0.8462, 0.0068, 0.6766], ["Si", 0.3574, 0.5968, 0.739], ["O", 0.4468, 0.6624, 0.5579], ["O", 0.2799, 0.2701, 0.4499], ["O", 0.4492, 0.3129, 0.7131], ["O", 0.4552, 0.267, 0.9601], ["O", 0.7331, 0.0721, 0.6032], ["Si", 0.0386, 0.3682, 0.6876], ["O", 0.5316, 0.4684, 0.9307], ["O", 0.9038, 0.361, 0.6642], ["O", 0.7327, 0.5342, 0.6659], ["O", 0.3504, 0.7105, 0.9395], ["O", 0.5354, 0.1363, 0.572], ["Si", 0.7589, 0.3878, 0.6684], ["Ta", 0.2324, 0.8498, 0.6342], ["Ta", 0.0824, 0.4403, 0.785], ["O", 0.6284, 0.6799, 0.6121], ["O", 0.574, 0.9896, 0.8095], ["O", 0.7488, 0.5509, 0.9631], ["Ta", 0.0092, 0.0477, 0.681], ["O", 0.3258, 0.6397, 0.8276], ["O", 0.1442, 0.5252, 0.6003], ["O", 0.8682, 0.3804, 0.4192], ["O", 0.2148, 0.7228, 0.4509], ["O", 0.2051, 0.6476, 0.5386], ["O", 0.62, 0.9053, 0.8816], ["Ta", 0.1308, 0.1422, 0.921], ["O", 0.9845, 0.7814, 0.9491], ["O", 0.7551, 0.9769, 0.9572], ["O", 0.4552, 0.4884, 0.4484], ["O", 0.5735, 0.4723, 0.8279], ["O", 0.948, 0.7305, 0.8524], ["O", 0.8114, 0.9291, 0.5304], ["O", 0.0179, 0.5995, 0.7818], ["O", 0.8485, 0.1542, 0.8974], ["O", 0.0867, 0.9918, 0.8941], ["Ta", 0.3615, 0.3893, 0.4826], ["O", 0.9815, 0.598, 0.5305], ["Ta", 0.5869, 0.1869, 0.6243], ["O", 0.9335, 0.0018, 0.4471], ["Ta", 0.0711, 0.6612, 0.7188], ["O", 0.5756, 0.7627, 0.8163], ["O", 0.9676, 0.3704, 0.8174], ["O", 0.0268, 0.1242, 0.8116], ["Ta", 0.6515, 0.6225, 0.8377], ["O", 0.1682, 0.7583, 0.8853], ["O", 0.7794, 0.7868, 0.4491], ["O", 0.3355, 0.7009, 0.6222], ["O", 0.524, 0.0569, 0.4472], ["O", 0.2704, 0.236, 0.9085], ["Si", 0.5358, 0.8841, 0.8425], ["Ta", 0.8821, 0.8792, 0.4828], ["O", 0.3532, 0.4301, 0.5379], ["Ta", 0.4004, 0.9179, 0.7321], ["O", 0.2197, 0.0472, 0.9603], ["Ta", 0.3327, 0.7091, 0.8819], ["O", 0.1885, 0.3778, 0.6732], ["O", 0.2774, 0.4452, 0.9614], ["O", 0.7442, 0.6163, 0.8856], ["O", 0.0346, 0.21, 0.9618], ["O", 0.5697, 0.7378, 0.9622], ["Ta", 0.3791, 0.4752, 0.8275], ["O", 0.8031, 0.895, 0.7942], ["Ta", 0.319, 0.5583, 0.5769], ["O", 0.6156, 0.108, 0.6754], ["O", 0.4332, 0.2461, 0.6398]]}, "structure_after_r2scan": {"lattice_angstrom": [[10.88, 0.0, 0.0], [0.0, 10.88, 0.0], [0.0, 0.0, 33.372]], "sites_fractional": [["Si", 0.0136, 0.0303, 0.4058], ["Si", 0.2252, 0.2237, 0.405], ["Si", 0.9693, 0.4819, 0.4066], ["Si", 0.2704, 0.7758, 0.4097], ["Si", 0.4703, 0.9835, 0.4048], ["Si", 0.7671, 0.2778, 0.4047], ["Si", 0.5216, 0.5294, 0.4061], ["Si", 0.7262, 0.7305, 0.4071], ["Si", 0.1226, 0.3788, 0.369], ["Si", 0.3679, 0.1232, 0.3641], ["Si", 0.1202, 0.8753, 0.3697], ["Si", 0.3724, 0.6316, 0.3681], ["Si", 0.6213, 0.3808, 0.3663], ["Si", 0.8714, 0.1318, 0.3656], ["Si", 0.6223, 0.8779, 0.3682], ["Si", 0.8694, 0.6261, 0.3664], ["Si", 0.0023, 0.253, 0.3257], ["Si", 0.2441, 0.9955, 0.3253], ["Si", 0.9993, 0.7502, 0.327], ["Si", 0.2501, 0.501, 0.3274], ["Si", 0.4987, 0.2503, 0.3262], ["Si", 0.749, 0.9999, 0.3265], ["Si", 0.5007, 0.7511, 0.326], ["Si", 0.7482, 0.5008, 0.3249], ["Si", 0.125, 0.125, 0.2853], ["Si", 0.375, 0.375, 0.2853], ["Si", 0.125, 0.625, 0.2853], ["Si", 0.375, 0.875, 0.2853], ["Si", 0.625, 0.125, 0.2853], ["Si", 0.875, 0.375, 0.2853], ["Si", 0.625, 0.625, 0.2853], ["Si", 0.875, 0.875, 0.2853], ["Si", 0.0, 0.0, 0.2445], ["Si", 0.25, 0.25, 0.2445], ["Si", 0.0, 0.5, 0.2445], ["Si", 0.25, 0.75, 0.2445], ["Si", 0.5, 0.0, 0.2445], ["Si", 0.75, 0.25, 0.2445], ["Si", 0.5, 0.5, 0.2445], ["Si", 0.75, 0.75, 0.2445], ["Si", 0.125, 0.375, 0.2038], ["Si", 0.375, 0.125, 0.2038], ["Si", 0.125, 0.875, 0.2038], ["Si", 0.375, 0.625, 0.2038], ["Si", 0.625, 0.375, 0.2038], ["Si", 0.875, 0.125, 0.2038], ["Si", 0.625, 0.875, 0.2038], ["Si", 0.875, 0.625, 0.2038], ["Si", 0.0, 0.25, 0.163], ["Si", 0.25, 0.0, 0.163], ["Si", 0.0, 0.75, 0.163], ["Si", 0.25, 0.5, 0.163], ["Si", 0.5, 0.25, 0.163], ["Si", 0.75, 0.0, 0.163], ["Si", 0.5, 0.75, 0.163], ["Si", 0.75, 0.5, 0.163], ["Si", 0.125, 0.125, 0.1223], ["Si", 0.375, 0.375, 0.1223], ["Si", 0.125, 0.625, 0.1223], ["Si", 0.375, 0.875, 0.1223], ["Si", 0.625, 0.125, 0.1223], ["Si", 0.875, 0.375, 0.1223], ["Si", 0.625, 0.625, 0.1223], ["Si", 0.875, 0.875, 0.1223], ["Si", 0.0032, 0.995, 0.0803], ["Si", 0.2503, 0.2489, 0.0825], ["Si", 0.002, 0.5003, 0.0826], ["Si", 0.2524, 0.7477, 0.0804], ["Si", 0.5053, 0.9944, 0.0827], ["Si", 0.7512, 0.2471, 0.0817], ["Si", 0.5001, 0.5034, 0.0798], ["Si", 0.7491, 0.7528, 0.0806], ["Si", 0.1223, 0.3686, 0.0425], ["Si", 0.3762, 0.1219, 0.0446], ["Si", 0.1297, 0.8705, 0.038], ["Si", 0.3759, 0.627, 0.0365], ["Si", 0.6271, 0.3765, 0.0408], ["Si", 0.8705, 0.1125, 0.0405], ["Si", 0.6072, 0.8562, 0.0396], ["Si", 0.8831, 0.6297, 0.0413], ["Si", 0.9777, 0.2606, 0.0043], ["Si", 0.2794, 0.9822, 0.002], ["Si", 0.0296, 0.7215, 0.9966], ["Si", 0.2262, 0.5105, 0.003], ["Si", 0.5186, 0.2254, 0.0052], ["Si", 0.7124, 0.0095, 0.0046], ["Si", 0.4448, 0.7554, 0.9828], ["Si", 0.7867, 0.4747, 0.0056], ["O", 0.0878, 0.8122, 0.7865], ["O", 0.672, 0.0674, 0.5019], ["O", 0.0724, 0.3315, 0.7342], ["O", 0.7058, 0.3057, 0.6296], ["Ta", 0.6149, 0.2618, 0.844], ["O", 0.1631, 0.7436, 0.6827], ["O", 0.0574, 0.1953, 0.6733], ["O", 0.8793, 0.3657, 0.9913], ["O", 0.5301, 0.6433, 0.8811], ["O", 0.1259, 0.6107, 0.986], ["Ta", 0.9233, 0.1904, 0.8455], ["O", 0.888, 0.6081, 0.6068], ["O", 0.5998, 0.868, 0.7136], ["O", 0.7038, 0.2201, 0.4444], ["Ta", 0.6931, 0.9118, 0.6681], ["O", 0.6247, 0.6287, 0.4213], ["Ta", 0.1356, 0.9696, 0.7805], ["O", 0.5625, 0.8593, 0.636], ["Ta", 0.631, 0.6008, 0.9297], ["O", 0.1201, 0.1264, 0.4196], ["O", 0.618, 0.1366, 0.8823], ["O", 0.6224, 0.1249, 0.9941], ["Si", 0.5984, 0.1528, 0.4703], ["O", 0.0465, 0.5121, 0.6875], ["O", 0.4038, 0.8434, 0.8574], ["Ta", 0.4933, 0.7545, 0.5943], ["O", 0.3298, 0.5038, 0.8871], ["Ta", 0.3811, 0.3632, 0.9246], ["O", 0.2391, 0.3805, 0.8113], ["O", 0.0141, 0.5544, 0.4464], ["O", 0.7775, 0.3095, 0.8504], ["O", 0.3028, 0.9485, 0.771], ["Ta", 0.7388, 0.0095, 0.9027], ["O", 0.407, 0.722, 0.7422], ["O", 0.2284, 0.4771, 0.4768], ["O", 0.7886, 0.0761, 0.826], ["O", 0.0223, 0.7791, 0.4928], ["O", 0.4522, 0.3193, 0.866], ["O", 0.8618, 0.8943, 0.8897], ["O", 0.7108, 0.311, 0.7084], ["O", 0.3445, 0.8959, 0.6809], ["Ta", 0.3759, 0.3686, 0.6678], ["O", 0.7916, 0.6076, 0.8005], ["O", 0.0779, 0.9986, 0.729], ["O", 0.061, 0.2236, 0.8764], ["Ta", 0.6751, 0.9924, 0.5539], ["O", 0.4055, 0.4441, 0.6174], ["O", 0.5697, 0.8623, 0.5529], ["O", 0.4739, 0.0636, 0.7341], ["O", 0.5835, 0.2311, 0.7894], ["Si", 0.762, 0.634, 0.6328], ["O", 0.3888, 0.8947, 0.9843], ["Ta", 0.9155, 0.7277, 0.7925], ["O", 0.3564, 0.887, 0.5959], ["O", 0.2228, 0.562, 0.7461], ["O", 0.94, 0.7282, 0.7332], ["O", 0.3728, 0.8807, 0.4216], ["Ta", 0.0451, 0.6088, 0.5796], ["O", 0.5064, 0.2535, 0.4893], ["O", 0.4336, 0.4896, 0.773], ["O", 0.1281, 0.9659, 0.6391], ["O", 0.4017, 0.5221, 0.695], ["O", 0.112, 0.7576, 0.5999], ["O", 0.7229, 0.0687, 0.7503], ["Ta", 0.0176, 0.8202, 0.8966], ["Ta", 0.1256, 0.6122, 0.4866], ["Ta", 0.5952, 0.1889, 0.732], ["Si", 0.7253, 0.9917, 0.7914], ["O", 0.7798, 0.7618, 0.6578], ["O", 0.8628, 0.9893, 0.6742], ["Si", 0.3733, 0.5776, 0.7392], ["O", 0.4515, 0.6312, 0.5545], ["O", 0.2927, 0.2604, 0.4473], ["O", 0.463, 0.2905, 0.7109], ["O", 0.459, 0.2582, 0.9617], ["O", 0.7185, 0.0144, 0.6104], ["Si", 0.0566, 0.3514, 0.6845], ["O", 0.533, 0.4645, 0.9343], ["O", 0.9151, 0.3522, 0.666], ["O", 0.74, 0.52, 0.6637], ["O", 0.3684, 0.708, 0.9404], ["O", 0.5777, 0.1364, 0.5687], ["Si", 0.7702, 0.3748, 0.6689], ["Ta", 0.2424, 0.8273, 0.6323], ["Ta", 0.0917, 0.4134, 0.7825], ["O", 0.6387, 0.654, 0.6059], ["O", 0.5819, 0.9649, 0.8063], ["O", 0.7554, 0.5423, 0.9635], ["Ta", 0.025, 0.0336, 0.6769], ["O", 0.337, 0.6252, 0.8278], ["O", 0.1542, 0.4929, 0.599], ["O", 0.8702, 0.3764, 0.4205], ["O", 0.2204, 0.7172, 0.4515], ["O", 0.2086, 0.63, 0.5404], ["O", 0.6264, 0.8909, 0.8796], ["Ta", 0.1306, 0.1356, 0.9227], ["O", 0.9923, 0.7715, 0.9507], ["O", 0.7462, 0.9736, 0.9572], ["O", 0.467, 0.4737, 0.4486], ["O", 0.5832, 0.4533, 0.8297], ["O", 0.9657, 0.7353, 0.847], ["O", 0.8303, 0.9191, 0.5346], ["O", 0.0217, 0.5689, 0.7797], ["O", 0.8609, 0.1334, 0.897], ["O", 0.0924, 0.9762, 0.8971], ["Ta", 0.3737, 0.3708, 0.481], ["O", 0.994, 0.5682, 0.5278], ["Ta", 0.6022, 0.1704, 0.6238], ["O", 0.947, 0.9938, 0.4492], ["Ta", 0.0852, 0.6441, 0.7184], ["O", 0.5879, 0.7416, 0.8157], ["O", 0.9765, 0.3286, 0.8104], ["O", 0.0414, 0.0758, 0.813], ["Ta", 0.6631, 0.6038, 0.8386], ["O", 0.1756, 0.7391, 0.8869], ["O", 0.7827, 0.7847, 0.4502], ["O", 0.3485, 0.6768, 0.6218], ["O", 0.5218, 0.0564, 0.4435], ["O", 0.268, 0.2328, 0.9119], ["Si", 0.543, 0.8634, 0.8408], ["Ta", 0.8902, 0.8716, 0.4836], ["O", 0.3506, 0.399, 0.5378], ["Ta", 0.4263, 0.8954, 0.7283], ["O", 0.2159, 0.045, 0.963], ["Ta", 0.3411, 0.6945, 0.8844], ["O", 0.2068, 0.3559, 0.6701], ["O", 0.2831, 0.4406, 0.9633], ["O", 0.7542, 0.6045, 0.8862], ["O", 0.0327, 0.2113, 0.9611], ["O", 0.5824, 0.7338, 0.9617], ["Ta", 0.3852, 0.4627, 0.8284], ["O", 0.8095, 0.8668, 0.7894], ["Ta", 0.3257, 0.5278, 0.5746], ["O", 0.6292, 0.0927, 0.6758], ["O", 0.4468, 0.2229, 0.6373]]}, "definitions": "The barrier for holes is the channel's valence edge less the insulator's, and that for electrons is the insulator's conduction edge less the channel's. By our own rule, the glass's valence edge passes over one filled level for every 20 anions, which in oxides usually puts it 0.2 to 0.7 eV under the highest, and with nitrogen can put it further. Its conduction edge passes over up to as many empty levels that are spread over fewer than ten atoms.", "run_times": ["r²SCAN and HSE06 on the channel's crystal in our DFT code (8 atoms): 26 s on 16 vCPUs (Intel Xeon).", "melt, quench and vibrations of the glass with PET-MAD, 6 runs (102 atoms): 1,055 to 2,287 s each on 4 vCPUs (AMD EPYC, Intel Xeon).", "r²SCAN relaxation of the glass in our DFT code, 6 runs (102 atoms): 179 to 364 s each on 16 vCPUs (AMD EPYC, Intel Xeon).", "levels of the glass in our DFT code, once with HSE06 and twice with dielectric-dependent PBE0, 6 runs (102 atoms): 189 to 661 s each on 16 vCPUs (AMD EPYC, Intel Xeon).", "melt and quench of the insulator on the channel with PET-MAD, 10 runs (223 atoms): 658 to 1,407 s each on 16 vCPUs (AMD EPYC, Intel Xeon).", "r²SCAN relaxation of the stack in our DFT code, 10 runs (223 atoms): 102 to 227 s each on 16 vCPUs (AMD EPYC)."]}